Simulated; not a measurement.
{"formula": "ScRhGe", "space_group": "Ima2", "property": "relaxed structure and formation energy", "method": {"name": "r²SCAN", "program": "dft", "known_error": "On alloys and other crystals with few anions or none in our tests, it missed measured formation enthalpies by 0.05 eV per atom and volumes by 1.5% on average. Its competing phases and elements may have used any of our builds. Put on one zero, their energies agreed within 0.13 meV per atom in nine of ten, but about one magnetic run in fifty ended in another state."}, "notes": ["A learned potential took the relaxation's first steps, and DFT finished it. No distortion of lower symmetry was looked for, except any that an order of spins or orbitals brings, so the crystal may be unstable against one.", "The hull is built from a list of measured and predicted phases of these elements, in the same method. Most of those were relaxed by a learned potential and then loosely by DFT, which in a few left the potential's cell as it was.", "In our tests the cohesive energies of 22 transition metals missed by 0.4 eV per atom on average, and a compound carries its elements' errors in proportion.", "The states at the Fermi level are averaged over about 0.1 eV.", "A label such as Sc1 counts that element's sites, in the structure's order.", "The formation energy is relative to hcp Sc (ferromagnetic in r²SCAN, unlike the real metal; the moments lower that metal by about 40 meV per Sc atom), fcc Rh and diamond Ge."], "values": {"formation_energy_eV_per_atom": -1.057, "energy_above_hull_meV_per_atom": 0, "cohesive_energy_eV_per_atom": 5.51, "band_gap_eV": 0.0, "states_at_fermi_level_per_eV_per_atom": 0.44, "unenhanced_sommerfeld_coefficient_mJ_per_K2_per_mol_of_atoms": 1.05, "density_g_per_cm3": 7.47, "volume_Å3_per_atom": 16.35, "magnetic_order": "none", "dimensions_of_bonding": 3, "is_polar": true, "nearest_neighbours_Å": {"Rh–Ge": 2.51, "Sc–Ge": 2.73}, "neighbours": {"Sc1 and Sc2": "5 Ge at 2.73 to 2.80 Å, 6 Rh at 2.93 to 3.33 Å and 4 Sc at 3.35 to 3.58 Å [more Ge from 3.47 Å]", "Sc3": "5 Ge (2 at 2.78, 2 at 2.79 and 1 at 2.89 Å), 6 Rh (2 at 2.90, 2 at 2.95 and 2 at 3.00 Å) and 4 Sc (1 at 3.44, 2 at 3.54 and 1 at 3.58 Å)", "Rh1 and Rh2": "4 Ge at 2.51 to 2.58 Å, 2 Rh at 2.83 Å and 6 Sc at 2.90 to 3.33 Å", "Ge1": "6 Rh (2 at 2.51 and 4 at 2.53 Å) and 3 Sc (1 at 2.77, 1 at 2.80 and 1 at 2.89 Å)", "Ge2": "3 Rh at 2.58 Å and 6 Sc at 2.73 to 2.79 Å"}, "shortest_distances_of_other_pairs_Å": {"Ge–Ge": 3.77}, "lowest_mixture_of_other_formulas": [{"formula": "Sc3Rh2Ge3", "space_group": "Cmcm", "share_of_atoms": 0.533, "formation_energy_eV_per_atom": -0.985, "structure_is_by_analogy": true}, {"formula": "Sc4Rh7Ge6", "space_group": "Im-3m", "share_of_atoms": 0.378, "formation_energy_eV_per_atom": -0.982, "structure_is_from": "the Materials Project"}, {"formula": "ScRh", "space_group": "Pm-3m", "share_of_atoms": 0.089, "formation_energy_eV_per_atom": -1.075, "structure_is_from": "the Materials Project"}], "energy_above_that_mixture_meV_per_atom": -66}, "structure": {"cell": {"a": 7.622, "b": 11.549, "c": 6.686}, "sites": [["Sc", "4b", 0.25, 0.001, 0], ["Sc", "4b", 0.25, 0.2217, 0.353], ["Sc", "4b", 0.25, 0.699, 0.8817], ["Rh", "4a", 0, 0, 0.3365], ["Rh", "8c", 0.0229, 0.6218, 0.2021], ["Ge", "4b", 0.25, 0.0221, 0.5828], ["Ge", "8c", 0.0024, 0.6669, 0.5791]], "relaxed_in": "r²SCAN", "before_relaxation": {"source": "a calculated one from the Open Quantum Materials Database", "space_group": "Ima2", "cell": {"a": 7.627, "b": 11.627, "c": 6.74}, "sites": [["Sc", "4b", 0.25, 0.0014, 0], ["Sc", "4b", 0.25, 0.2227, 0.3526], ["Sc", "4b", 0.25, 0.6972, 0.8838], ["Rh", "4a", 0, 0, 0.336], ["Rh", "8c", 0.0268, 0.6225, 0.2045], ["Ge", "4b", 0.25, 0.0252, 0.5845], ["Ge", "8c", 0.0029, 0.6671, 0.5801]]}}, "notes_on_the_results": {"notes": ["Another structure of this formula, one from the Materials Project in space group P-62m, lies 2 meV per atom above the crystal, which counts as a tie, and has nearly the same volume.", "No lower state came from starting with parallel or opposed spins."]}, "run_times": {"relaxation_and_ground_state": ["The learned potential PET-MAD, first guess at the structure, which DFT may not use (18 atoms): 18 s on 4 vCPUs (Intel Xeon).", "r²SCAN single point, 2 runs (18 atoms): 39 s (128 k-points, light settings) and 61 s (32 k-points, spin-polarised) on 4 vCPUs (Intel Xeon).", "r²SCAN single point, 10 runs: from 12 s (18 atoms, 300 k-points) to 56 s (18 atoms, 128 k-points, spin-polarised, light settings) on 16 vCPUs, summing to 4.5 min.", "r²SCAN relaxation (18 atoms, 144 k-points, 5 steps): 35 s on 16 vCPUs (Intel Xeon).", "r²SCAN single point with band energies (18 atoms, 144 k-points, bands at 141 k-points): 55 s on 16 vCPUs (Intel Xeon).", "Together these used 1.7 vCPU-hours."]}}